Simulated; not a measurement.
{"formula": "ScVO4", "space_group": "P2/c", "property": "infrared spectrum", "method": {"name": "r²SCAN, from the harmonic vibrations at Γ and the Born charges", "program": "our DFT code", "known_error": "In our tests of r²SCAN on 200 measured infrared and Raman lines of 41 crystals, half of the frequencies were within 1.6% and nine in ten within 7%, soft ones worst, but no intensity was compared with a measurement."}, "notes": ["By symmetry, the optical modes are 8Ag + 10Bg, seen in Raman spectra alone; and 7Au + 8Bu, seen in infrared spectra alone.", "Only a few kinds of bond are examined in naming a mode's motion, so it may also stretch others.", "The lines are at their harmonic, transverse frequencies. Stability away from Γ wasn't calculated. Intensities are areas, averaged over directions and for a mole of the formula as it's written. A relative one has the largest as 100, and is null where symmetry forbids the line. Brackets give the direction of the field that is absorbed. Only the main shares of the kinetic energy are given.", "The remaining notes are on the crystal's structure and ground state.", "In our tests on thirteen oxides of pentavalent V, the gap in r²SCAN was from 13% narrower than the measured one to 30% wider, and more often wider."], "caution": "Some of these results are doubtful; see the notes after them.", "values": {"infrared_active_lines": 15, "strongest_line_cm-1": 734, "its_intensity_km_per_mol": 1525, "total_intensity_km_per_mol": 8585, "highest_polar_longitudinal_frequency_cm-1": 913, "lines": [{"frequency_cm-1": 60, "symmetry": "Bu (⊥ b)", "relative_intensity": 36, "raman_active": false, "kinetic_energy": "O 73%, Sc 26%", "motion": "stretches Sc–O"}, {"frequency_cm-1": 122, "symmetry": "Bg", "relative_intensity": null, "raman_active": true, "kinetic_energy": "V 57%, O 35%"}, {"frequency_cm-1": 128, "symmetry": "Ag", "relative_intensity": null, "raman_active": true, "kinetic_energy": "O 52%, Sc 34%", "motion": "stretches Sc–O"}, {"frequency_cm-1": 146, "symmetry": "Bg", "relative_intensity": null, "raman_active": true, "kinetic_energy": "Sc 59%, O 29%", "motion": "stretches Sc–O"}, {"frequency_cm-1": 177, "symmetry": "Au (∥ b)", "relative_intensity": 12, "raman_active": false, "kinetic_energy": "Sc 48%, O 37%, V 15%", "motion": "stretches Sc–O"}, {"frequency_cm-1": 218, "symmetry": "Bg", "relative_intensity": null, "raman_active": true, "kinetic_energy": "Sc 72%, O 16%"}, {"frequency_cm-1": 243, "symmetry": "Bu (⊥ b)", "relative_intensity": 20, "raman_active": false, "kinetic_energy": "O 76%, Sc 23%"}, {"frequency_cm-1": 256, "symmetry": "Ag", "relative_intensity": null, "raman_active": true, "kinetic_energy": "O 60%, Sc 39%", "motion": "stretches Sc–O"}, {"frequency_cm-1": 263, "symmetry": "Ag", "relative_intensity": null, "raman_active": true, "kinetic_energy": "O 83%, Sc 17%"}, {"frequency_cm-1": 267, "symmetry": "Bg", "relative_intensity": null, "raman_active": true, "kinetic_energy": "O 49%, V 27%, Sc 23%"}, {"frequency_cm-1": 283, "symmetry": "Au (∥ b)", "relative_intensity": 9, "raman_active": false, "kinetic_energy": "O 76%, Sc 22%", "motion": "turns VO₄ groups"}, {"frequency_cm-1": 294, "symmetry": "Bu (⊥ b)", "relative_intensity": 15, "raman_active": false, "kinetic_energy": "V 39%, Sc 35%, O 26%"}, {"frequency_cm-1": 311, "symmetry": "Bu (⊥ b)", "relative_intensity": 73, "raman_active": false, "kinetic_energy": "O 68%, Sc 27%", "motion": "stretches Sc–O"}, {"frequency_cm-1": 326, "symmetry": "Ag", "relative_intensity": null, "raman_active": true, "kinetic_energy": "V 60%, O 35%", "motion": "shifts VO₄ groups"}, {"frequency_cm-1": 353, "symmetry": "Bg", "relative_intensity": null, "raman_active": true, "kinetic_energy": "O 87%", "motion": "bends VO₄ groups"}, {"frequency_cm-1": 363, "symmetry": "Au (∥ b)", "relative_intensity": 0, "raman_active": false, "kinetic_energy": "O 94%", "motion": "bends VO₄ groups"}, {"frequency_cm-1": 364, "symmetry": "Bu (⊥ b)", "relative_intensity": 15, "raman_active": false, "kinetic_energy": "O 53%, Sc 25%, V 22%", "motion": "bends VO₄ groups"}, {"frequency_cm-1": 410, "symmetry": "Bg", "relative_intensity": null, "raman_active": true, "kinetic_energy": "O 44%, Sc 30%, V 26%", "motion": "shifts VO₄ groups"}, {"frequency_cm-1": 418, "symmetry": "Bg", "relative_intensity": null, "raman_active": true, "kinetic_energy": "O 80%, V 19%", "motion": "stretches Sc–O"}, {"frequency_cm-1": 430, "symmetry": "Au (∥ b)", "relative_intensity": 45, "raman_active": false, "kinetic_energy": "O 73%, V 25%", "motion": "bends VO₄ groups"}, {"frequency_cm-1": 434, "symmetry": "Bu (⊥ b)", "relative_intensity": 92, "raman_active": false, "kinetic_energy": "O 82%", "motion": "stretches Sc–O"}, {"frequency_cm-1": 446, "symmetry": "Ag", "relative_intensity": null, "raman_active": true, "kinetic_energy": "O 97%", "motion": "bends VO₄ groups"}, {"frequency_cm-1": 527, "symmetry": "Ag", "relative_intensity": null, "raman_active": true, "kinetic_energy": "O 95%", "motion": "bends VO₄ groups"}, {"frequency_cm-1": 532, "symmetry": "Bg", "relative_intensity": null, "raman_active": true, "kinetic_energy": "O 90%", "motion": "bends VO₄ groups"}, {"frequency_cm-1": 537, "symmetry": "Bu (⊥ b)", "relative_intensity": 74, "raman_active": false, "kinetic_energy": "O 80%, V 19%", "motion": "stretches V–O antisymmetrically"}, {"frequency_cm-1": 558, "symmetry": "Au (∥ b)", "relative_intensity": 11, "raman_active": false, "kinetic_energy": "O 95%", "motion": "bends VO₄ groups"}, {"frequency_cm-1": 631, "symmetry": "Au (∥ b)", "relative_intensity": 41, "raman_active": false, "kinetic_energy": "O 88%", "motion": "stretches V–O antisymmetrically"}, {"frequency_cm-1": 685, "symmetry": "Bg", "relative_intensity": null, "raman_active": true, "kinetic_energy": "O 97%", "motion": "stretches V–O antisymmetrically"}, {"frequency_cm-1": 697, "symmetry": "Ag", "relative_intensity": null, "raman_active": true, "kinetic_energy": "O 91%", "motion": "stretches V–O"}, {"frequency_cm-1": 734, "symmetry": "Bu (⊥ b)", "relative_intensity": 100, "raman_active": false, "kinetic_energy": "O 61%, V 35%", "motion": "stretches V–O antisymmetrically"}, {"frequency_cm-1": 755, "symmetry": "Bg", "relative_intensity": null, "raman_active": true, "kinetic_energy": "O 73%, V 25%", "motion": "stretches V–O antisymmetrically"}, {"frequency_cm-1": 790, "symmetry": "Au (∥ b)", "relative_intensity": 22, "raman_active": false, "kinetic_energy": "O 97%", "motion": "stretches V–O symmetrically"}, {"frequency_cm-1": 864, "symmetry": "Ag", "relative_intensity": null, "raman_active": true, "kinetic_energy": "O 86%", "motion": "stretches V–O"}]}, "structure": {"cell": {"a": 4.75, "b": 5.249, "c": 4.947, "beta": 96.97}, "sites": [["Sc", "2e", 0, 0.2473, 0.25], ["V", "2f", 0.5, 0.6972, 0.25], ["O", "4g", 0.2512, 0.0971, 0.5981], ["O", "4g", 0.2653, 0.4215, -0.0023]], "relaxed_in": "r²SCAN", "starting_structure": "a calculated one from the Open Quantum Materials Database"}, "ground_state": {"method": "r²SCAN", "program": "our DFT code", "energy_above_hull_meV_per_atom": 57, "magnetic_order": "none"}, "repeats": [{"of": "the infrared spectrum", "report": ["Where the record gives no value, any figure that this repeat has for it isn't a value either.", "The force constants were calculated again, by displacements in VASP with r²SCAN, on the first calculation's structure, with no atom relaxed again. The highest mode lies at 867 cm⁻¹. The line at 734 cm⁻¹ moves to 737. The strengths rest on Born charges from finite fields in VASP with r²SCAN. The strongest line, at 737 cm⁻¹ and of symmetry Bu, has 1524 km/mol for each formula unit. All the infrared modes together have 8549, or 139.66 km/mol for each Å³. The strongest has 18% of the whole spectrum's strength. The next, at 433 cm⁻¹, is 92% as strong as the strongest, so a small error could make them change places."]}], "notes_on_the_results": {"notes": ["The second strongest line, at 434 cm⁻¹, is 92% as strong as the strongest, so a small error could make them change places.", "The Born charges, as means over directions and each element's atoms, are 4.54 for Sc, 5.30 for V and −2.46 for O. A line's dipole needn't follow from the mean Born charges, since their principal values run from 3.65 to 5.42 for Sc and from −4.41 to −0.96 for O.", "The remaining notes are on the crystal's structure and ground state.", "The crystal lies 57 meV per atom above another structure of this formula, a measured one (COD 4501809) in space group I4_1/amd."]}, "run_times": {"this_property": ["Our DFT code, r²SCAN DFPT Γ-point phonons, permittivity and Born charges with their ground state (12 atoms, 126 k-points, further k-points of its own for the field's response): 22 s on 16 vCPUs (AMD EPYC).", "Our DFT code, r²SCAN DFPT Γ-point phonons with their ground state (12 atoms, 490 k-points): 53 s on 16 vCPUs (AMD EPYC).", "Together these used 20 vCPU-minutes."]}}